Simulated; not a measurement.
{"formula": "LiVPt6", "space_group": "P4/mmm", "property": "relaxed structure and formation energy", "method": {"name": "r²SCAN", "program": "our DFT code", "known_error": "On magnetic metals in our tests, it missed measured formation enthalpies by 0.08 eV per atom and volumes by 2% on average. Its competing phases and elements may have used any of our builds. Put on one zero, their energies agreed within 0.13 meV per atom in nine of ten, but about one magnetic run in fifty ended in another state."}, "notes": ["A learned potential took the relaxation's first steps, and DFT finished it. No distortion of lower symmetry was looked for, except any that an order of spins or orbitals brings, so the crystal may be unstable against one.", "The values with spin–orbit coupling rest on a further run, with no atom moved and the spins started along c. All the others leave it out. In our tests on six compounds, our DFT code and VASP differed by 0.01 eV per atom on average in the coupling's effect on the formation energy.", "The hull is built from a list of measured and predicted phases of these elements, in the same method. Most of those were relaxed by a learned potential and then loosely by DFT, which in a few left the potential's cell as it was.", "In our tests the cohesive energies of 22 transition metals missed by 0.4 eV per atom on average, and a compound carries its elements' errors in proportion.", "The states at the Fermi level are averaged over about 0.1 eV.", "A label such as Pt1 counts that element's sites, in the structure's order.", "The formation energy is relative to bcc Li, bcc V and fcc Pt.", "Our list of phases has no other structure of this formula, so none was compared.", "r²SCAN can give a metal moments that are too large, or that the real one lacks, and can choose the wrong order."], "values": {"formation_energy_eV_per_atom": -0.513, "energy_above_hull_meV_per_atom": 0, "cohesive_energy_eV_per_atom": 5.55, "band_gap_eV": 0.0, "states_at_fermi_level_per_eV_per_atom": 0.84, "unenhanced_sommerfeld_coefficient_mJ_per_K2_per_mol_of_atoms": 1.97, "density_g_per_cm3": 17.68, "volume_Å3_per_atom": 14.42, "magnetic_order": "antiferromagnetic", "kind_of_order_is_decided_in_this_method": true, "net_moment_μB_per_formula_unit": 0.0, "formation_energy_with_spin_orbit_eV_per_atom": -0.497, "band_gap_with_spin_orbit_eV": 0.0, "states_at_fermi_level_with_spin_orbit_per_eV_per_atom": 0.83, "dimensions_of_bonding": 3, "is_polar": false, "nearest_neighbours_Å": {"Pt–Pt": 2.72, "V–Pt": 2.72, "Li–Pt": 2.74}, "neighbours": {"Li": "12 Pt at 2.74 Å [cuboctahedron]", "V": "12 Pt (8 at 2.72 and 4 at 2.74 Å) [cuboctahedron]", "Pt1": "8 Pt at 2.74 Å and 4 Li at 2.74 Å [cuboctahedron]", "Pt2": "8 Pt at 2.72 Å and 4 V at 2.74 Å [cuboctahedron]", "Pt3": "2 V at 2.72 Å, 8 Pt (2 at 2.72 and 6 at 2.74 Å) and 2 Li at 2.74 Å [cuboctahedron]"}, "shortest_distances_of_other_pairs_Å": {"Li–V": 3.84, "Li–Li": 3.87, "V–V": 3.87}, "lowest_mixture_of_other_formulas": [{"formula": "LiV2Pt9", "space_group": "P4/mmm", "share_of_atoms": 0.75, "formation_energy_eV_per_atom": -0.516, "structure_is_from": "Alexandria"}, {"formula": "LiPt3", "space_group": "Cmmm", "share_of_atoms": 0.25, "formation_energy_eV_per_atom": -0.47, "structure_is_from": "Alexandria"}], "energy_above_that_mixture_meV_per_atom": -9}, "structure": {"cell": {"a": 3.874, "c": 7.689}, "sites": [["Li", "1a", 0, 0, 0], ["V", "1b", 0, 0, 0.5], ["Pt", "1c", 0.5, 0.5, 0], ["Pt", "1d", 0.5, 0.5, 0.5], ["Pt", "4i", 0, 0.5, 0.2518]], "relaxed_in": "r²SCAN", "before_relaxation": {"source": "a calculated one from the Alexandria database", "space_group": "P4/mmm", "cell": {"a": 3.908, "c": 7.732}, "sites": [["Li", "1a", 0, 0, 0], ["V", "1b", 0, 0, 0.5], ["Pt", "1c", 0.5, 0.5, 0], ["Pt", "1d", 0.5, 0.5, 0.5], ["Pt", "4i", 0, 0.5, 0.2532]]}}, "notes_on_the_results": {"notes": ["The relaxed crystal is itself among the listed phases, one from Alexandria."]}, "run_times": {"relaxation_and_ground_state": ["The learned potential PET-OMat, first guess at the structure, which DFT may not use (8 atoms): 13 s on 4 vCPUs (AMD EPYC).", "Our DFT code, r²SCAN single point, 11 runs: from 5 s (8 atoms, 384 k-points, light settings) to 79 s (8 atoms, 800 k-points, spin-polarised) on 4 vCPUs, summing to 4.0 min.", "Our DFT code, r²SCAN single point, 2 runs (16 atoms, spin-polarised): 9 s (250 k-points, light settings) and 29 s (400 k-points) on 16 vCPUs.", "Our DFT code, r²SCAN relaxation (8 atoms, 384 k-points, spin-polarised, 4 steps): 15 s on 16 vCPUs (Intel Xeon).", "Our DFT code, r²SCAN single point (16 atoms, 192 k-points, spin-polarised, light settings): 4.2 min on 16 vCPUs (Intel Xeon).", "Our DFT code, r²SCAN single point with band energies (16 atoms, 400 k-points, bands at 99 k-points, spin-polarised): 51 s on 16 vCPUs (Intel Xeon).", "Our DFT code, r²SCAN single point with density of states (16 atoms, 147 k-points, 1,176-point k-mesh for the density of states, spin-polarised): 16 s on 16 vCPUs (AMD EPYC).", "Our DFT code, r²SCAN+SOC single point with density of states (16 atoms, 147 k-points, 1,176-point k-mesh for the density of states): 2.2 min on 16 vCPUs (Intel Xeon).", "Together these used 2.5 vCPU-hours."]}}